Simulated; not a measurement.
{"film": "amorphous Ga–Zn oxide (Ga:Zn = 1:5)", "defect": "one added H", "method": "Plane-wave PAW DFT in VASP 6.6.1, with the potentials In_d, Ga_d_GW, Zn, O and H, at 450 eV, in a periodic amorphous cell of about 72 metal atoms, made self-consistent at the one k-point (¼, ¼, ¼). Each run begins with a rough one in PBEsol, which in a charged cell gives a BRMIX warning, as it starts from neutral atoms. Every run is a single point at a structure that r²SCAN relaxed in our DFT code, in a cell that a learned potential had quenched. A defect's structure is a minimum from a search about one site. It needn't be the lowest there, nor its charge the stable one. The cell has one defect for about 100 O, and a uniform background cancels any charge. Its O are matched to the perfect film's by the least movement, which also names any vacant site, and a distance from the defect is from the nearest of that site and its H. r²SCAN and LAK are meta-GGAs, and HSE06 is a screened hybrid. A shift is a core electron's binding energy, as XPS sees it, less its element's mean in the perfect cell. An initial-state shift has no hole, and is that of the depth of r²SCAN's 1s level, for the metals too. A shift with the hole comes from the cost in total energy of taking an electron from one atom's O 1s, In 3d, Ga 2p or Zn 2p shell and out of the cell, while the valence electrons relax, without spin, and the atoms and the other core electrons are held. That cost less the 1s level's depth is set against its mean over eight O, or two atoms of that metal, drawn at random from the perfect cell, and the difference is added to the initial-state shift. A defect's cell is aligned with the perfect one on the levels of the half of the atoms that lie furthest from the defect. The atoms described are any hydroxyl's O, the nearest metal to any H on metal and, where electrons are trapped, the nearby metal or pair of metals whose spheres gain most s electrons in r²SCAN. Beside an H, those must also match the metals that hold the electrons in our DFT code. If that leaves no O or no metal, the most changed one is added, which is that within 4 Å whose 1s level the defect moves most, up or down. In, Ga and Zn count as bonded to O within 2.65, 2.35 and 2.5 Å, and to H within 2.45, 2.2 and 2.25, and H to O within 1.3.", "film's_making": "The film is modelled by 7 cubic, periodic and stoichiometric cells of 150 atoms, with no surface and no hydrogen of their own. A learned potential cooled each from a melt, at 30 K/ps from 1,900 to 700 K, at no pressure. Most compositions were cooled more slowly, but those like this one then tend to crystallise. 1 more of this film's cells was dropped for beginning to crystallise. r²SCAN relaxed the cells to zero pressure, though a cube keeps a shear stress of about 1 GPa, and aged them: it put a vacancy (neutral, and +2) or a proton at each O, or a hydride beside each metal atom, relaxed, undid that and relaxed again, and kept any form that was over 0.04 eV lower with no O–O or metal–metal bond. A wider search can still find lower ones. A sputtered or ALD film isn't made so, and its structure may differ.", "known_errors": "An initial-state shift can have the wrong sign beside a defect: in our first 450 or so defects, r²SCAN's hole added 0.4 to 1.0 eV at a hydroxyl, and took 0.3 to 1.0 eV from a metal with trapped electrons, 0.2 ± 0.1 from a hydride's metal and 0.1 ± 0.2 from an O beside a vacancy. Beside a charged defect that was alone, with no free carriers, the shifts would be roughly 0.2 eV higher for each positive charge and lower for each negative one, which can be 100% of them, and that isn't added. The few drawn atoms leave the zero of the shifts with a hole unsure by about 0.04 eV, or 8% of a shift of 0.5 eV. In five defects' cells, a cutoff of 600 eV or four k-points moved r²SCAN's shifts by at most 0.01 eV, or 2% of their mean size. Between gases, such shifts were within about 5% of those of PySCF with all electrons, though each metal had only two or three gases. No larger cell was tried, and no second code has repeated a film.", "lab_check": "Against hydroxyls' measured O 1s shifts in eight crystalline hydroxides and oxyhydroxides, r²SCAN's were 14% (0.16 eV) off on average, mostly too small, which passes our bar of 25%. LAK's and HSE06's were 12% off. In amorphous InGaZnO₄, ZnGa₂O₄ and ZnAl₂O₄, seven separations of O 1s from a metal's line, less the same in that metal's own oxide, were 92% (0.23 eV) off in r²SCAN, which misses that bar, though the sources themselves scatter by 0.1 to 0.3 eV. The shifts of metal–metal bonds in GaSe and InSe had the right sign and were 33% too small, but are too few for a test. No shift at a vacancy or a hydride was checked.", "series": "XPS shifts: added H atoms in amorphous Ga–Zn oxide (Ga:Zn = 1:5)", "cell": {"name": "cell 4, site 96", "atoms_with_no_defect": "Ga12 Zn60 O78", "side_Å": 12.46, "film's_density_g/cm³": 5.27}, "charge": "+1", "hydrogen_is": "a hydroxyl", "atoms_within_4_Å_of_the_defect_or_described_below,_by_their_numbers_in_this_cell,_xyz_in_Å": "H 150: 0.00 0.00 0.00; O 128: 0.28 -0.95 -0.06; O 72: -0.56 1.76 -0.01; Zn 50: -2.21 0.74 -0.37; Zn 41: -1.22 -2.03 0.62; Zn 16: 0.70 -1.24 -2.03; Zn 40: 2.27 -0.85 0.66; O 88: -2.17 -0.43 1.25; Zn 47: 0.75 2.11 1.56; O 97: 2.55 -0.93 -1.33; O 73: -2.18 -0.19 -2.09; O 75: 2.21 0.90 1.87; O 96: 0.53 0.41 -3.20; Zn 71: -1.17 -0.12 3.07; Zn 54: -0.02 3.12 -1.20; O 86: -0.65 1.70 2.90; Zn 51: -1.89 2.53 1.58; O 129: 2.25 -1.90 2.37; O 101: -0.87 -2.89 2.37; Ga 9: -1.28 0.38 -3.61; Zn 20: 3.20 0.92 -1.93; O 109: -0.28 -2.82 -2.66", "atoms": [{"line": "O 1s of atom 128", "is": "a hydroxyl's O", "neighbours_(and_how_many_O_each_metal_has)": "Zn at 1.97 Å (4 O), Zn at 2.04 Å (4 O), Zn at 2.12 Å (5 O); H at 0.987 Å", "from_the_defect_Å": 0.99, "in_the_perfect_film": "Zn at 1.90 Å (4 O), Zn at 1.96 Å (4 O), Zn at 1.97 Å (4 O), Zn at 2.03 Å (4 O)", "moved_from_there_Å": 0.24, "initial-state_shift_in_r²SCAN_eV": 0.6, "of_which_the_change_from_the_perfect_film_eV": 1.1, "shift_with_the_hole_eV": {"r²SCAN": 1.29, "LAK": 1.39, "HSE06": 1.3}}, {"line": "Zn 2p of atom 50", "is": "the most changed metal within 4 Å", "neighbours": "O at 1.96, 1.97, 2.00 and 2.07 Å; nearest metal Zn at 2.67 Å", "from_the_defect_Å": 2.36, "in_the_perfect_film": "O at 1.90, 1.96, 2.00 and 2.03 Å; nearest metal Zn at 2.67 Å", "moved_from_there_Å": 1.03, "initial-state_shift_in_r²SCAN_eV": 0.05, "of_which_the_change_from_the_perfect_film_eV": 0.48, "shift_with_the_hole_eV": {"r²SCAN": 0.07, "LAK": 0.08, "HSE06": 0.05}}], "other_atoms_within_4_Å": {"columns": "the atom (and its neighbours), its distance from the defect in Å, its initial-state shift in r²SCAN, and the change in that from the perfect film, in eV", "rows": ["O 72 (Zn4) 1.84 -0.18 0.02", "Zn 41 (4 O) 2.45 -0.18 0.17", "Zn 16 (4 O) 2.48 0.15 0.23", "Zn 40 (5 O, was 4 O) 2.51 0.22 0.19", "O 88 (Zn4) 2.54 -0.27 0.16", "Zn 47 (4 O) 2.73 -0.13 0.14", "O 97 (Zn4) 3.03 0.08 0.12", "O 73 (GaZn2) 3.03 0.07 0.14", "O 75 (GaZn3) 3.03 0.18 -0.04", "O 96 (Ga2Zn) 3.27 0.10 0.08", "Zn 71 (4 O) 3.29 -0.02 0.13", "Zn 54 (4 O, was 3 O) 3.34 0.55 -0.13", "O 86 (Zn4) 3.43 -0.11 0.13", "Zn 51 (4 O) 3.53 0.16 0.47", "O 129 (Zn4) 3.78 0.18 0.04", "O 101 (Zn4) 3.84 -0.13 0.03", "Ga 9 (4 O) 3.85 -0.15 0.06", "Zn 20 (4 O) 3.85 -0.02 0.09", "O 109 (GaZn2) 3.88 -0.04 0.12"]}, "initial-state_shifts_in_r²SCAN_of_the_cell's_77_O_other_than_a_hydroxyl's": {"mean_change_from_the_perfect_film_of_the_10_within_4_Å_eV": 0.08, "greatest_eV": {"here": 0.91, "at_the_same_sites_in_the_perfect_film": 0.91}, "number_over_+0.8_eV": {"here": 1, "at_the_same_sites_in_the_perfect_film": 1}}, "rough_addition_to_the_shifts_beside_the_defect_if_it_were_alone,_with_no_background_or_free_carriers,_as_a_point_charge_in_the_film's_calculated_static_permittivity_eV": 0.24, "mean_seconds_for_one_hole_on_16_vCPUs,_with_the_last_two_starting_from_r²SCAN's_orbitals": {"the start in PBEsol": 212, "r²SCAN": 278, "LAK": 326, "HSE06": 2160}, "run_times": ["r²SCAN ground state, with core levels and field gradients, in VASP, 2 runs (150 to 151 atoms): 424 to 489 s each on 16 vCPUs (AMD EPYC).", "single points with a core hole in r²SCAN, then LAK, then HSE06, in VASP, 2 runs (151 atoms): 2,842 to 3,114 s each on 16 vCPUs (AMD EPYC, Intel Xeon).", "LAK ground state, with core levels and field gradients, in VASP (151 atoms): 575 s on 16 vCPUs (AMD EPYC).", "HSE06 ground state, with core levels and field gradients, in VASP (151 atoms): 2,509 s on 16 vCPUs (AMD EPYC)."]}